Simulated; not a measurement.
{"formula": "CuGeF6", "space_group": "P-1", "property": "surface energy and band edges", "of": {"face": "(0 1 0)", "termination": "F, with 2 F at 1.15 Å beneath it as cut"}, "method": {"name": "r²SCAN on a slab, with HSE06 for the band edges that are marked so", "program": "dft", "known_error": "Magnets with a gap are untested, and on ten faces of other crystals ionisation energies were on average 0.8 eV too low in r²SCAN and 0.4 eV off in HSE06, and up to 1.7 and 1.1 too low."}, "notes": ["The slab was started in the crystal's magnetic order, and no other was tried at the face.", "The moments are sizes, for each element's outermost atoms, however deep those lie. Each is within a sphere whose radius is about 0.4 of its atom's shortest bond, so a change in that bond at the face changes the value by that alone.", "The cut breaks 8.0 Cu–F (2.23 Å) bonds per nm², for the two new faces together.", "The slab's atoms weren't shaken in DFT, so any distortion that orders the orbitals at the face may have been missed. In our tests with a U on six faces whose ions have a choice of orbitals, shaking lowered two surface energies, by 12 and 23%.", "The slab is bare and stoichiometric. A learned potential (PET-OMat) chose its cut and starting positions, from which r²SCAN relaxed it, with its middle held. A reconstruction may have been missed.", "The remaining notes are on the crystal's structure and ground state.", "r²SCAN can choose the wrong magnetic order, or give one to a crystal that really has none."], "caution": "The crystal's structure or ground state is in some doubt; see the notes after the results.", "values": {"surface_energy_J_per_m2": 0.22, "ionisation_energy_eV": 8.65, "electron_affinity_eV": 7.41, "ionisation_energy_hse06_eV": 10.7, "electron_affinity_hse06_eV": 5.94, "gap_at_face_eV": 1.24, "tensile_surface_stress_averaged_over_directions_N_per_m": 0.4, "outer_atoms_move_out_from_slab_middle_A": {"F": -0.01}, "moment_within_spheres_of_topmost_atoms_μB": {"Cu": 0.79}, "their_moment_within_spheres_in_the_crystal_μB": {"Cu": 0.81}}, "structure": {"cell": {"a": 4.829, "b": 4.955, "c": 5.164, "alpha": 63.11, "beta": 89.73, "gamma": 61.68}, "sites": [["Cu", "1a", 0, 0, 0], ["Ge", "1f", 0.5, 0, 0.5], ["F", "2i", 0.1356, 0.1262, 0.256], ["F", "2i", 0.2555, 0.1334, 0.7389], ["F", "2i", 0.4169, 0.4373, 0.2783]], "relaxed_in": "r²SCAN", "starting_structure": "a calculated one, made by putting other elements into a structure from the Materials Project or the Crystallography Open Database and relaxing it with the learned potential PET-OMat", "slab": {"atoms": 80, "thickness_A": 18.7, "surface_cell": {"a": 4.83, "b": 10.33, "gamma": 90.3}}}, "ground_state": {"method": "r²SCAN", "program": "dft", "energy_above_hull_meV_per_atom": 0, "magnetic_order": "antiferromagnetic"}, "notes_on_the_results": {"notes": ["The remaining notes are on the crystal's structure and ground state.", "Without a U, the gap in r²SCAN of a compound with moments on an open d shell can be several times too narrow."]}, "run_times": {"this_property": ["The learned potential PET-OMat, first guess at the structure, which DFT may not use (16 atoms): 11 s on 4 vCPUs (AMD EPYC).", "The learned potential PET-OMat, screening and relaxations of candidate slabs, 4 runs: from 1.7 min (at most 96 atoms, 1 face) to 8.6 min (at most 96 atoms, 12 faces) on 16 vCPUs (AMD EPYC), summing to 18 min.", "r²SCAN relaxation in a fixed cell, 6 runs (spin-polarised, cell with vacuum): from 41 s (48 atoms, 6 k-points, 6 steps) to 87 s (80 atoms, 8 k-points, 7 steps) on 16 vCPUs (AMD EPYC), summing to 7.3 min.", "r²SCAN single point, 14 runs (spin-polarised): from 7 s (16 atoms, 84 k-points) to 93 s (80 atoms, 18 k-points, cell with vacuum) on 16 vCPUs (AMD EPYC), summing to 8.3 min.", "r²SCAN single point with band energies, 3 runs (80 atoms, bands at 22 k-points, spin-polarised, cell with vacuum): from 2.1 min (10 k-points) to 2.6 min (18 k-points) on 16 vCPUs (AMD EPYC), summing to 7.2 min.", "r²SCAN single point with band energies (16 atoms, 40 k-points, bands at 1 k-point, spin-polarised): 13 s on 4 vCPUs (AMD EPYC).", "HSE06 single point with band energies (16 atoms, 40 k-points, bands at 2 k-points, spin-polarised): 30 s on 16 vCPUs (AMD EPYC).", "HSE06 single point, 3 runs (48 atoms, spin-polarised, cell with vacuum): from 3.0 min (6 k-points) to 4.7 min (8 k-points) on 16 vCPUs (AMD EPYC), summing to 11 min.", "Together these used 14 vCPU-hours.", "These runs were for 3 cuts of its faces together."]}}